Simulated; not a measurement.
{"about": "The threshold displacement energy is the least kinetic energy that one atom of a crystal has to be given for a defect to be left behind. It decides which ions and electrons damage the crystal in plasma etching, ion implantation and electron microscopy, and it depends strongly on the direction of the kick. This record gathers one atom's thresholds in all the directions that were calculated, each of which has a record of its own. Simulators of implantation and radiation damage take the mean over directions. The damage may be among any of the crystal's elements, and not only the struck one.", "case": "Al, bonded to 6 F, in AlF3 (α-AlF₃ structure)", "method": "Born–Oppenheimer molecular dynamics in r²SCAN, in VASP (plane waves to 450 eV, the PAW files Al_GW, F_GW_new, the Γ point alone, no spin, and Gaussian smearing of 0.1 eV), in a cell of 176 atoms at the lattice constants of r²SCAN. One atom of the relaxed crystal is given the kick, and our own velocity Verlet integrator moves the atoms on VASP's forces. Friction on the half of the atoms that lie farthest from the kick stands in for the rest of the crystal. A trajectory ends once every atom is back on a site of its own element, though not necessarily its first one, or once the damage has stopped changing. What is left is then relaxed, and counts as damage if an atom is still out of place and the cell lies over 0.5 eV above the perfect one. The kick is raised in strides of 20%, or more while no atom gets far, and the first stride that leaves damage is halved. Where an atom first went over 1.8 bonds and came back, at under two thirds of the threshold, the kicks 9.5% on either side are tried too.", "limits": "The nuclei are classical and start at rest, with no thermal or zero-point motion, which would blur the threshold. The electrons stay in their lowest state without spin, so excited states and doping play no part. The cell as a whole is neutral, though a vacancy and an interstitial in it can take opposite charges. Damage counts as lasting if it's still there at the end, however small the barrier to its healing, so much of it may not survive at room temperature. A stronger kick doesn't always leave more damage, and a narrow window of damage can be missed between the kicks that were tried, or below them.", "tests_of_the_method": "The cell's size, the friction and the rules for ending a trajectory were tested without DFT, on 180 thresholds in eight classical models of Si, diamond, SiC, GaN, CdTe, quartz and MgO, against longer runs in cells of about 4,000 atoms with no friction, and with the damage relaxed in both. Of the thresholds for any damage, 60% were the same and 86% within 20%, but 8% differed by over a factor of 1.5, and those for a vacancy and an interstitial did about as well. In the same models a search in steps of 9.5% found a lower window of damage in a tenth of the cases, a median 30% lower. The PAW files' errors at short range are from two free atoms' energy in r²SCAN, in VASP at 400 eV, less that with all electrons, in PySCF. Of 24 relaxed vacancy–interstitial pairs that were drawn at random (in Al2O3, AlN, GaAs, Ge, MgO, Si3N4, SiC, SiGe, SiO2), and run for 0.5 ps at about 250 K, 24 lasted. ", "lab_check": "In crystals of this sort these thresholds haven't been checked against measurements. In oxides, the same method's least thresholds for O came out 60% and 72% under two measured ones.", "crystal_in_r²SCAN": {"name": "AlF3 (α-AlF₃ structure)", "axes_in_which_directions_are_indexed_Å": {"a": [4.844, 0.0, 0.0], "b": [-2.422, 4.195, 0.0], "c": [0.0, 0.0, 12.475]}, "volume_per_atom_Å³": 10.56, "masses_Da": {"Al": 26.98, "F": 19.0}, "shortest_distance_between_the_supercell's_images_Å": 12.9, "the_struck_atom's_bonds_Å": {"F": [1.8, 1.8, 1.8, 1.8, 1.8, 1.8]}, "the_struck_atom's_Bader_charge": 2.58, "mean_Bader_charges": {"Al": 2.58, "F": -0.86}}, "threshold_in_r²SCAN_for_any_lasting_damage": {"least_found": {"eV": 8.69, "direction": "about 3° off [0 0 0 1], 52° from pointing at a bonded neighbour"}, "mean_over_random_directions": {"eV": 60.7, "standard_error_eV": 4.2, "standard_error_as_percent": 7, "directions": 6, "note": "In 2 of its 6 directions, the kick empties a site of another element, and none of Al."}}, "threshold_in_r²SCAN_for_a_vacancy_and_an_interstitial": {"least_found": {"eV": 8.69, "direction": "about 3° off [0 0 0 1], 52° from pointing at a bonded neighbour"}, "mean_over_random_directions": {"eV": 60.7, "standard_error_eV": 4.2, "standard_error_as_percent": 7, "directions": 6, "note": "In 2 of its 6 directions, the kick empties a site of another element, and none of Al."}}, "by_direction_in_r²SCAN": [{"direction": "about 3° off [0 0 0 1], 52° from pointing at a bonded neighbour", "unit_vector": [-0.05, 0.016, 0.999], "for_any_lasting_damage_eV": 8.69, "for_a_vacancy_and_an_interstitial_eV": 8.69}, {"direction": "about 3° off [1 1 −2 0], 38° from pointing at a bonded neighbour", "unit_vector": [0.544, 0.839, -0.006], "for_any_lasting_damage_eV": 59.0, "for_a_vacancy_and_an_interstitial_eV": 59.0, "note": "In this direction the damage was watched three times as long as in others, since that of one kick had healed, or seemed to change, after the usual time.", "doubts": ["Some of these results are doubtful; see the notes after them."], "notes_on_the_results": {"doubts": ["At 61.6 eV one of the 2 sites that count as empty has its own atom only 0.85 bonds away, so there may be one vacancy fewer."]}}, {"direction": "about 3° off [1 0 −1 0], 40° from pointing at a bonded neighbour", "unit_vector": [0.841, 0.541, -0.021], "for_any_lasting_damage_eV": 77.5, "for_a_vacancy_and_an_interstitial_eV": 77.5, "doubts": ["Some of these results are doubtful; see the notes after them."], "notes_on_the_results": {"doubts": ["At 81.0 eV one of the 2 sites that count as empty has an Al atom about a bond away on either side, so it could be read as a split interstitial, with one vacancy fewer."]}}, {"direction": "about 3° off the line of one of its bonds, towards that neighbour, 3° from pointing at a bonded neighbour", "unit_vector": [-0.288, -0.796, -0.532], "for_any_lasting_damage_eV": 77.5, "for_a_vacancy_and_an_interstitial_eV": 77.5, "note": "The site that is emptied is one of F.", "doubts": ["Some of these results are doubtful; see the notes after them."], "notes_on_the_results": {"doubts": ["At 74.0 eV a Al–F distance fell to 0.98 Å, where these PAW files put two free atoms' energy 2.8 eV (4% of the kick) under that with all electrons.", "At 81.0 eV a Al–F distance fell to 0.96 Å, where these PAW files put two free atoms' energy 3.3 eV (4% of the kick) under that with all electrons."]}}, {"direction": "random direction 1, along [0.53 0.47 −1 0.54], 12° from pointing at a bonded neighbour", "unit_vector": [0.386, 0.625, 0.678], "for_any_lasting_damage_eV": 64.5, "for_a_vacancy_and_an_interstitial_eV": 64.5, "notes_on_the_results": {"doubts": ["The damage at 67.5 eV lies in a narrow window, since the next stronger kick that was tried, 74.0 eV, left none."]}}, {"direction": "random direction 2, along [−0.28 1 −0.72 −0.28], 24° from pointing at a bonded neighbour", "unit_vector": [-0.247, 0.87, -0.426], "for_any_lasting_damage_eV": 70.8, "for_a_vacancy_and_an_interstitial_eV": 70.8}, {"direction": "random direction 3, along [1 −0.81 −0.19 0.09], 38° from pointing at a bonded neighbour", "unit_vector": [0.932, -0.331, 0.146], "for_any_lasting_damage_eV": 41.0, "for_a_vacancy_and_an_interstitial_eV": 41.0, "note": "The site that is emptied is one of F."}, {"direction": "random direction 4, along [1 −0.14 −0.86 −0.18], 22° from pointing at a bonded neighbour", "unit_vector": [0.889, 0.37, -0.269], "for_any_lasting_damage_eV": 59.0, "for_a_vacancy_and_an_interstitial_eV": 59.0, "note": "In this direction the damage was watched three times as long as in others, since that of one kick had healed, or seemed to change, after the usual time.", "doubts": ["Some of these results are doubtful; see the notes after them."], "notes_on_the_results": {"doubts": ["At 61.6 eV one of the 3 sites that count as empty has its own atom only 0.90 bonds away, so there may be one vacancy fewer."]}}, {"direction": "random direction 5, along [−0.73 1 −0.27 0.68], 43° from pointing at a bonded neighbour", "unit_vector": [-0.464, 0.47, 0.751], "for_any_lasting_damage_eV": 64.5, "for_a_vacancy_and_an_interstitial_eV": 64.5, "note": "In this direction the damage was watched three times as long as in others, since that of one kick had healed, or seemed to change, after the usual time.", "doubts": ["Some of these results are doubtful; see the notes after them."], "notes_on_the_results": {"doubts": ["At 67.5 eV one of the 2 sites that count as empty has its own atom only 0.83 bonds away, so there may be one vacancy fewer."]}}, {"direction": "random direction 6, along [0.3 0.7 −1 0.59], 9° from pointing at a bonded neighbour", "unit_vector": [0.212, 0.682, 0.7], "for_any_lasting_damage_eV": 64.5, "for_a_vacancy_and_an_interstitial_eV": 64.5, "note": "The site that is emptied is one of F."}], "structures": {"about": "Lengths are in Å, positions are Cartesian, and atoms are counted from 0.", "primitive_cell": {"symbols": ["Al", "Al", "F", "F", "F", "F", "F", "F"], "cell": [[2.422, 1.3984, 4.1584], [-2.422, 1.3984, 4.1584], [0.0, -2.7967, 4.1584]], "positions": [[0.0, 0.0, 6.2376], [0.0, 0.0, 0.0], [-0.4481, -1.3984, 5.198], [1.435, 0.3111, 5.198], [-0.987, 1.0872, 5.198], [0.4481, 1.3984, 7.2772], [-1.435, -0.3111, 7.2772], [0.987, -1.0872, 7.2772]]}, "struck_atom_of_the_primitive_cell": 0, "supercell_in_primitive_vectors": [[0, 3, -2], [-2, 0, 3], [2, 1, 0]], "struck_atom_of_the_supercell": {"number": 0, "starts_at": [-4.844, -2.797, 10.396]}}, "run_times": ["a leg of a r²SCAN trajectory in VASP, 354 runs (176 atoms): 339 to 7,022 s each on 32 vCPUs (AMD EPYC, Intel Xeon).", "r²SCAN relaxation after a trajectory, in VASP, 25 runs (176 atoms): 355 to 5,495 s each on 32 vCPUs (AMD EPYC, Intel Xeon)."]}